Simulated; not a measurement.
{"material": "amorphous SiO₂/largely crystalline HfO₂ with an oxide layer of 75% Nb and 25% Zr", "family": "dipole layers between amorphous silica and largely crystalline hafnia", "design": {"dopant": "Nb", "codopant": "Zr", "share": 25}, "added_cations_1e14_per_cm2": {"Nb": 5.44, "Zr": 1.81}, "method": "Learned potentials made this structure. NEP89 quenched the two films, and PET-MAD relaxed them, and then, with every mass set to 25 u, melted the middle of the stack at 5000 K, held it at 3200 K for 4.5 ps, cooled it to 1400 K in 9 ps and then to 100 K, and relaxed it. r²SCAN at 500 eV (PAW, Γ point, dipole correction) then relaxed it for up to 12 steps, towards 0.12 eV/Å. Atoms tagged 0 stayed where the potentials put them, and those tagged 2 moved as one body. The undoped stacks' and crystalline oxides' values were calculated beforehand in the DFT code, with the same PAW files. A threshold shift is the vacuum step of a blank, which is the same stack with a layer of HfO₂, less this stack's.", "check_against_measurements": "This method missed its check: for six elements, differences between mean shifts were 0.32 V off, where 0.25 was allowed and predicting no change gives 0.44. That supports a large change's direction, and not its size. The other quantities are unchecked. No measured shift was compared for Nb. No measured shift was compared for Zr.", "limits": "There is no silicon channel, gate metal or fixed charge, and the layer was put at the interface by hand. The potentials have no explicit long-range electrostatics. PET-MAD's energies favour large dipoles more than r²SCAN's do, so it probably exaggerates differences between layers. The slab's free faces can set its gap. The melt's height is fixed by an assumed volume for each oxide, which the added thickness mostly repeats.", "note": "This is one small glass. Its step scatters from glass to glass by 0.6 to 1.2 V, depending on the layer, so only the mean of many is a prediction. A state's shares are as the DFT code divides it among the atoms, and another division would give other shares.", "zero_of_the_shifts": "The blank only adds HfO₂ to HfO₂, which should shift nothing, yet its vacuum step lies 0.26 ± 0.05 V from that of the stack with no layer, for an unknown cause. So the zero of these shifts is unsure by about that much, and those from the blank were mostly more negative than the measured ones. This layer's mean shift is negative from the blank and positive from the stack with no layer, so the calculation doesn't show which way it moves a threshold.", "threshold_shift_of_all_cells_V": {"mean": -0.156, "standard_error": 0.06, "cells": 126, "mean_from_the_stack_with_no_layer": 0.112}, "r2SCAN": {"vacuum_step_hafnia_less_silica_eV": -1.48, "slab_gap_eV": 3.213, "highest_filled_state_shares": {"Si": 0.0, "O": 0.96, "Hf": 0.03, "Nb": 0.01, "Zr": 0.0}, "lowest_empty_state_shares": {"Si": 0.0, "O": 0.31, "Hf": 0.04, "Nb": 0.64, "Zr": 0.01}, "threshold_shift_V": -0.386, "largest_force_left_eV_per_angstrom": 1.19, "dopants": {"Nb": {"effective_coordination_number": 4.88, "oxygen_bond_angstrom": 1.948, "share_of_its_oxygens_on_Si": 0.19, "share_of_its_oxygens_on_Hf": 0.59}, "Zr": {"effective_coordination_number": 5.09, "oxygen_bond_angstrom": 2.083, "share_of_its_oxygens_on_Si": 0.42, "share_of_its_oxygens_on_Hf": 0.42}}, "Si_O_Si_bridges": 44, "oxygens_on_one_Si": 8, "O_O_bonds": 0}, "structure_from_the_learned_potentials": {"cell_angstrom": [10.5, 10.5, 30.0], "elements": "Si O O O O Si O Si O O O O O O O O Si O O O O Si Si O Si Si Si Si O O O O O O O O O Si O O O Si Si O O O Si O Si Si Si Si O O Si O O O O O O O Si Si O O Si Si O Si O O O O O O O Hf O O O O O O Hf Hf Hf Hf Hf Hf Hf O O Hf Hf Hf Hf Hf Hf Hf Hf Hf Hf O O O O O Hf O O O Hf O O Hf O O O O O O O O O O O O O Hf O O Hf O O O O O Hf O O O O O O O O Nb O O Nb Nb Nb O O O O O Nb Zr O O O O O O Nb Zr O O O", "tags": "000001100110010111111111100010001000000110111110011101001001010011111110221112121112121112222121111112212212211121221112221222122211222211122112111111111111111111111111111", "positions_angstrom": [[9.438, 1.567, 7.533], [3.667, 6.087, 7.693], [10.252, 8.343, 5.913], [7.912, 2.169, 7.686], [0.241, 3.894, 8.814], [1.045, 8.155, 12.066], [3.923, 9.538, 13.289], [0.986, 3.529, 7.441], [6.335, 0.138, 7.448], [5.541, 3.516, 16.541], [7.735, 7.72, 10.531], [3.45, 8.221, 9.216], [4.907, 9.695, 5.556], [1.154, 2.213, 11.008], [9.073, 8.654, 8.412], [3.856, 1.197, 16.754], [9.763, 4.934, 12.312], [6.648, 1.063, 11.805], [0.702, 1.222, 13.381], [4.409, 10.485, 10.788], [2.446, 8.716, 11.444], [6.266, 7.09, 10.897], [7.247, 1.08, 13.288], [0.475, 5.39, 11.212], [10.049, 4.918, 9.902], [6.342, 1.71, 7.803], [2.511, 9.424, 8.626], [1.383, 8.343, 6.116], [10.063, 0.214, 11.219], [2.467, 2.821, 7.563], [5.47, 8.047, 7.496], [5.261, 2.635, 6.987], [6.879, 5.209, 14.562], [9.355, 0.16, 6.753], [1.267, 4.969, 6.767], [10.402, 2.577, 6.677], [9.43, 6.233, 9.153], [3.481, 10.419, 5.968], [10.253, 1.352, 8.927], [1.757, 10.424, 9.644], [5.494, 6.505, 9.581], [2.72, 5.62, 6.446], [3.969, 2.857, 12.983], [8.885, 4.376, 10.974], [5.878, 1.763, 9.374], [5.235, 8.188, 11.485], [1.034, 2.617, 12.596], [7.583, 8.795, 6.167], [6.082, 9.27, 6.632], [5.35, 1.311, 10.823], [3.994, 9.208, 11.719], [9.19, 7.716, 9.76], [2.229, 6.995, 5.682], [10.443, 7.998, 10.824], [9.071, 9.065, 6.824], [2.196, 9.582, 5.397], [1.625, 3.677, 16.814], [1.453, 8.596, 7.722], [3.56, 4.339, 5.78], [4.774, 6.706, 13.751], [3.37, 10.364, 7.608], [0.285, 9.144, 13.138], [4.518, 7.212, 8.505], [3.714, 2.834, 6.466], [8.676, 0.294, 13.457], [6.433, 5.888, 11.982], [10.167, 0.095, 12.833], [5.77, 5.456, 13.396], [4.442, 2.472, 11.482], [0.602, 0.919, 10.187], [4.047, 5.928, 17.688], [3.457, 1.497, 5.537], [0.288, 9.754, 22.576], [3.792, 1.98, 22.784], [9.766, 7.684, 15.935], [1.53, 7.388, 16.957], [10.335, 5.493, 18.552], [7.291, 0.508, 24.165], [6.899, 0.374, 18.916], [7.287, 9.754, 22.578], [7.372, 8.066, 19.189], [5.565, 9.045, 21.032], [4.383, 7.963, 19.137], [5.539, 6.915, 24.596], [7.152, 4.105, 20.363], [3.79, 0.506, 24.163], [8.756, 1.228, 18.281], [7.394, 9.684, 20.452], [2.59, 7.179, 18.654], [2.039, 8.345, 23.061], [9.04, 3.098, 23.08], [9.038, 4.472, 24.55], [2.041, 1.658, 24.6], [5.937, 6.73, 18.468], [5.54, 8.345, 23.06], [0.367, 9.844, 20.322], [2.358, 0.697, 18.149], [5.533, 1.745, 18.057], [3.663, 4.207, 16.779], [3.759, 4.244, 20.402], [3.705, 9.576, 20.402], [7.289, 5.765, 24.175], [3.789, 5.765, 24.174], [5.431, 5.459, 19.993], [9.039, 6.914, 24.596], [5.538, 9.719, 24.527], [5.476, 3.112, 20.965], [2.037, 4.472, 24.549], [5.54, 3.097, 23.081], [2.968, 5.423, 15.298], [3.457, 8.467, 15.542], [1.986, 0.524, 20.27], [0.289, 5.764, 24.173], [4.259, 0.583, 19.181], [3.787, 4.505, 22.595], [0.29, 0.508, 24.164], [9.091, 0.458, 20.212], [5.664, 9.496, 16.534], [2.375, 9.274, 18.433], [0.288, 4.506, 22.594], [5.539, 4.473, 24.549], [7.29, 4.507, 22.594], [2.025, 8.424, 20.859], [0.29, 1.983, 22.785], [9.042, 9.717, 24.528], [2.038, 6.914, 24.594], [7.42, 2.534, 13.959], [3.79, 7.228, 22.779], [0.288, 7.228, 22.777], [9.04, 8.344, 23.061], [9.588, 6.014, 20.92], [9.002, 3.453, 20.972], [2.041, 3.097, 23.08], [9.04, 1.657, 24.602], [7.289, 7.228, 22.778], [7.291, 1.983, 22.786], [7.588, 8.359, 14.651], [8.834, 9.954, 16.964], [0.302, 4.346, 20.43], [5.542, 1.657, 24.603], [2.04, 9.72, 24.529], [1.989, 3.318, 20.972], [9.077, 8.501, 20.939], [3.785, 9.753, 22.576], [7.034, 1.361, 16.564], [8.997, 4.886, 16.104], [7.093, 6.772, 16.713], [9.074, 6.96, 19.5], [0.26, 0.269, 18.328], [10.357, 2.939, 18.874], [0.429, 8.956, 16.991], [3.078, 7.05, 14.469], [7.272, 9.816, 15.829], [10.462, 8.248, 18.876], [2.228, 5.589, 19.856], [1.485, 10.227, 16.211], [2.418, 3.316, 12.996], [9.192, 5.979, 13.415], [8.346, 6.669, 15.24], [4.228, 10.424, 15.056], [6.294, 0.185, 14.305], [10.34, 3.609, 13.062], [7.244, 2.862, 18.758], [9.252, 2.522, 16.652], [4.863, 4.134, 13.395], [7.71, 5.616, 19.053], [10.364, 4.003, 17.284], [7.447, 3.37, 15.732], [4.095, 1.681, 14.064], [3.882, 3.218, 18.622], [1.661, 7.056, 13.149]]}, "structure_after_r2SCAN": {"cell_angstrom": [10.5, 10.5, 30.0], "elements": "Si O O O O Si O Si O O O O O O O O Si O O O O Si Si O Si Si Si Si O O O O O O O O O Si O O O Si Si O O O Si O Si Si Si Si O O Si O O O O O O O Si Si O O Si Si O Si O O O O O O O Hf O O O O O O Hf Hf Hf Hf Hf Hf Hf O O Hf Hf Hf Hf Hf Hf Hf Hf Hf Hf O O O O O Hf O O O Hf O O Hf O O O O O O O O O O O O O Hf O O Hf O O O O O Hf O O O O O O O O Nb O O Nb Nb Nb O O O O O Nb Zr O O O O O O Nb Zr O O O", "tags": "000001100110010111111111100010001000000110111110011101001001010011111110221112121112121112222121111112212212211121221112221222122211222211122112111111111111111111111111111", "positions_angstrom": [[9.438, 1.567, 7.533], [3.667, 6.087, 7.693], [10.252, 8.343, 5.913], [7.912, 2.169, 7.686], [0.241, 3.894, 8.814], [1.128, 7.984, 12.037], [3.856, 10.218, 12.926], [0.986, 3.529, 7.441], [6.335, 0.138, 7.448], [5.854, 3.156, 16.55], [7.774, 7.823, 10.529], [3.45, 8.221, 9.216], [4.907, 9.695, 5.556], [1.163, 2.102, 10.975], [9.073, 8.654, 8.412], [4.059, 0.774, 16.596], [9.88, 4.765, 12.226], [6.779, 0.678, 11.563], [0.711, 1.056, 13.339], [4.474, 10.332, 10.414], [2.539, 8.584, 11.51], [6.302, 7.219, 10.949], [7.291, 0.772, 13.077], [0.547, 5.301, 11.147], [10.058, 4.912, 9.866], [6.342, 1.71, 7.803], [2.511, 9.424, 8.626], [1.383, 8.343, 6.116], [10.038, 0.106, 11.187], [2.467, 2.821, 7.563], [5.47, 8.047, 7.496], [5.261, 2.635, 6.987], [7.025, 4.84, 14.323], [9.355, 0.16, 6.753], [1.267, 4.969, 6.767], [10.402, 2.577, 6.677], [9.43, 6.233, 9.153], [3.481, 10.419, 5.968], [10.253, 1.352, 8.927], [1.733, 10.34, 9.682], [5.489, 6.624, 9.658], [2.72, 5.62, 6.446], [4.086, 2.8, 12.976], [8.945, 4.283, 10.928], [5.892, 1.816, 9.357], [5.289, 8.28, 11.659], [1.096, 2.436, 12.56], [7.583, 8.795, 6.167], [6.082, 9.27, 6.632], [5.432, 1.113, 10.714], [4.014, 9.3, 11.615], [9.224, 7.722, 9.758], [2.229, 6.995, 5.682], [10.539, 7.91, 10.767], [9.071, 9.065, 6.824], [2.196, 9.582, 5.397], [1.84, 2.922, 16.31], [1.453, 8.596, 7.722], [3.56, 4.339, 5.78], [4.855, 6.495, 13.899], [3.37, 10.364, 7.608], [0.32, 8.956, 13.07], [4.518, 7.212, 8.505], [3.714, 2.834, 6.466], [8.721, 0.029, 13.434], [6.572, 6.034, 12.0], [10.21, -0.093, 12.787], [5.868, 5.374, 13.304], [4.559, 2.099, 11.618], [0.568, 0.838, 10.171], [4.174, 5.244, 17.44], [3.457, 1.497, 5.537], [0.598, 9.09, 22.062], [4.102, 1.316, 22.271], [9.884, 7.185, 16.011], [1.972, 6.977, 16.334], [10.66, 4.906, 18.073], [7.6, -0.156, 23.651], [7.169, -0.082, 18.621], [7.596, 9.089, 22.064], [7.689, 7.482, 18.676], [5.874, 8.323, 20.511], [4.524, 7.446, 18.601], [5.848, 6.25, 24.082], [7.509, 3.649, 19.931], [4.1, -0.158, 23.65], [9.06, 0.78, 17.985], [7.697, 9.042, 19.961], [2.684, 6.707, 18.249], [2.349, 7.681, 22.547], [9.349, 2.434, 22.567], [9.347, 3.808, 24.036], [2.35, 0.994, 24.086], [6.041, 6.132, 18.047], [5.849, 7.68, 22.547], [0.673, 9.195, 19.887], [2.637, 0.552, 18.149], [5.834, 1.355, 17.907], [3.851, 3.464, 16.254], [4.009, 3.822, 19.896], [4.036, 8.973, 19.942], [7.598, 5.1, 23.661], [4.098, 5.101, 23.661], [5.74, 4.985, 19.711], [9.348, 6.249, 24.082], [5.847, 9.055, 24.014], [5.803, 2.529, 20.336], [2.347, 3.808, 24.036], [5.85, 2.432, 22.568], [3.105, 4.945, 15.063], [3.644, 8.432, 14.981], [2.27, -0.078, 20.059], [0.598, 5.1, 23.66], [4.539, 0.141, 18.977], [4.097, 3.84, 22.082], [0.6, -0.156, 23.65], [9.407, -0.188, 19.806], [5.932, 9.065, 16.316], [2.559, 8.974, 17.904], [0.598, 3.842, 22.08], [5.848, 3.808, 24.035], [7.599, 3.842, 22.081], [2.363, 7.799, 20.338], [0.599, 1.319, 22.271], [9.352, 9.053, 24.015], [2.348, 6.25, 24.08], [7.387, 2.243, 13.696], [4.099, 6.564, 22.265], [0.598, 6.563, 22.263], [9.349, 7.679, 22.547], [9.649, 5.34, 20.402], [9.323, 2.784, 20.492], [2.351, 2.432, 22.567], [9.35, 0.992, 24.089], [7.598, 6.563, 22.264], [7.601, 1.318, 22.272], [7.877, 8.025, 14.454], [9.101, 9.587, 16.668], [0.595, 3.77, 19.95], [5.852, 0.993, 24.089], [2.35, 9.055, 24.015], [2.29, 2.728, 20.464], [9.403, 7.861, 20.422], [4.094, 9.089, 22.062], [7.182, 0.962, 16.272], [9.199, 4.428, 15.782], [7.125, 6.287, 16.353], [9.35, 6.362, 18.948], [0.58, -0.176, 17.967], [10.718, 2.367, 18.411], [0.678, 8.684, 16.63], [3.045, 6.727, 14.511], [7.458, 9.516, 15.565], [10.976, 7.543, 18.51], [2.408, 5.095, 19.513], [1.424, 9.717, 15.464], [2.494, 3.088, 12.921], [9.348, 5.836, 13.294], [8.52, 6.319, 15.058], [4.374, 10.229, 14.85], [6.344, -0.162, 14.055], [10.434, 3.467, 13.021], [7.68, 2.365, 18.372], [9.455, 2.01, 16.24], [4.922, 4.149, 12.936], [7.94, 5.05, 18.491], [10.621, 3.423, 16.78], [7.601, 3.012, 15.502], [4.297, 2.05, 14.379], [3.885, 2.61, 18.267], [1.726, 6.849, 13.113]]}, "run_times": ["melt and quench of 2 cells with the learned potential PET-MAD, 64 runs (171 atoms): 4,089 to 6,558 s each on 4 vCPUs (AMD EPYC).", "r²SCAN relaxation, 128 runs (171 atoms): 105 to 1,025 s each on 16 vCPUs (AMD EPYC, Intel Xeon).", "HSE06 single point, 4 runs (171 atoms): 503 to 756 s each on 16 vCPUs (AMD EPYC)."]}